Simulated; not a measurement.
{"formula": "Hf4CTe5", "space_group": "C2/m", "property": "band gap", "method": {"name": "HSE06, without phonons or spin–orbit coupling, but for the values that name the coupling", "program": "dft", "known_error": "In our tests HSE06 closed several narrow gaps, of up to 0.3 eV, and an optical one of 0.75 eV. A zero can also be false where the real crystal has a lower symmetry."}, "notes": ["The calculation keeps the crystal's symmetry, so it could miss a gap that needs orbitals or charges to order, or atoms to pair."], "structure": {"cell": {"a": 17.436, "b": 3.718, "c": 7.866, "beta": 102.23}, "sites": [["Hf", "4i", 0.133, 0, 0.0654], ["Hf", "4i", 0.4987, 0, 0.2012], ["C", "2a", 0, 0, 0], ["Te", "2c", 0, 0, 0.5], ["Te", "4i", 0.3303, 0, 0.1804], ["Te", "4i", 0.336, 0, 0.6584]], "relaxed_in": "r²SCAN", "starting_structure": "a calculated one from the Alexandria database"}, "values": {"band_gap_eV": 0.0, "band_gap_with_spin_orbit_eV": 0.0}, "ground_state": {"method": "r²SCAN", "program": "dft", "energy_above_hull_meV_per_atom": 101, "band_gap_eV": 0.0, "band_gap_with_spin_orbit_eV": 0.0, "magnetic_order": "none"}, "notes_on_the_results": {"notes": ["When HSE06 is made self-consistent with spin–orbit coupling, there is still no gap."]}, "run_times": {"this_property": ["HSE06 single point with band energies (10 atoms, 80 k-points, bands at 8 k-points): 51 s on 16 vCPUs (Intel Xeon).", "r²SCAN+SOC single point with band energies (10 atoms, 120 k-points, with a search for the band edges over many further k-points): 48 s on 16 vCPUs (Intel Xeon).", "HSE06+SOC single point with band energies (10 atoms, 80 k-points, bands at 5 k-points): 6.0 min on 32 vCPUs (Intel Xeon).", "Together these used 3.6 vCPU-hours."]}}